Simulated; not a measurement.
{"formula": "AgAlO2", "space_group": "Pna2_1", "property": "spin–orbit splittings at the band edges", "method": {"name": "r²SCAN with spin–orbit coupling", "program": "dft", "known_error": "In our tests on 11 semiconductors with no atom heavier than tellurium, r²SCAN's split-off energies were typically 5% under the measured ones (in Carrier and Wei, arXiv:cond-mat/0403409), while its gaps are usually too narrow, and its spin splittings have had only one test against measurement (Sakano et al., arXiv:1205.3005)."}, "notes": ["The bands, and so the gap, were made self-consistent with spin–orbit coupling, with no atom moved.", "Coordinates of k are in the reciprocal axes of the conventional cell.", "The remaining notes are on the crystal's structure and ground state.", "A real form can lie above another if it is made at high pressure or temperature. DFT can also misrank two forms, as r²SCAN puts rutile above anatase, and hcp Co above bcc.", "r²SCAN puts Cu's and Ag's filled d levels too high, so such a compound's gap is typically 0.8 to 1.5 eV too narrow, and can close."], "values": {"r²SCAN_gap_without_the_coupling_eV": 1.28, "r²SCAN_gap_with_the_coupling_eV": 1.23, "valence_top_at": "zone-boundary point k = (0, 0.5, 0.5)", "conduction_bottom_at": "Γ", "valence_spin_splitting_meV": 0, "valence_spin_splitting_coefficient_α_eV_Å": "under 0.05", "conduction_spin_splitting_meV": 0, "conduction_spin_splitting_coefficient_α_eV_Å": "under 0.05"}, "measured": ["Measured: band gap 2.83 eV.", "Measured: band gap 2.95 eV (powder).", "Measured: band gap 2.95 eV (orthorhombic β)."], "structure": {"cell": {"a": 5.394, "b": 6.969, "c": 5.418}, "sites": [["Ag", "4a", 0.0534, 0.1351, 0], ["Al", "4a", 0.0644, 0.6246, -0.0004], ["O", "4a", 0.0313, 0.5682, 0.3142], ["O", "4a", 0.1216, 0.1735, 0.4353]], "relaxed_in": "r²SCAN", "starting_structure": "a measured one from the Crystallography Open Database"}, "ground_state": {"method": "r²SCAN", "program": "dft", "energy_above_hull_meV_per_atom": 83, "magnetic_order": "none"}, "notes_on_the_results": {"notes": ["Without the coupling, neither edge is a threefold level that lies clear of the other bands, so no split-off energy is given.", "Spins at the valence edge: the band's two branches lie within 1 meV of each other. Near the zone-boundary point k = (0, 0.5, 0.5) they have no splitting that is linear in k, or one with a coefficient under 0.05 eV Å.", "Spins at the conduction edge: the band's two branches lie within 1 meV of each other. Near Γ they have no splitting that is linear in k, or one with a coefficient under 0.05 eV Å.", "The remaining notes are on the crystal's structure and ground state.", "The crystal lies 83 meV per atom above another structure of this formula, a measured one (COD 1509232) in space group P6_3/mmc."]}, "run_times": {"this_property": ["r²SCAN+SOC single point with band energies (16 atoms, 54 k-points, with a search for the band edges): 2.2 min on 16 vCPUs (AMD EPYC)."]}}